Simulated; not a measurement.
{"formula": "CsRbSnTe2Se", "space_group": "C2/m", "property": "relaxed structure and formation energy", "method": {"name": "r²SCAN+rVV10", "program": "dft"}, "notes": ["A learned potential took the relaxation's first steps, and DFT finished it. No distortion of lower symmetry was looked for, except any that an order of spins or orbitals brings, so the crystal may be unstable against one.", "The values with spin–orbit coupling rest on a further run, with no atom moved. All the others leave it out.", "The hull is built from a list of measured and predicted phases of these elements, in the same method. Most of those were relaxed by a learned potential and then loosely by DFT, which in a few left the potential's cell as it was.", "A label such as Te1 counts that element's sites, in the structure's order.", "Our list of phases has no other structure of this formula, so none was compared.", "Without spin–orbit coupling, a narrow gap in r²SCAN+rVV10 of a compound of Sb, Te, Hg or Tl can be too wide as well as too narrow."], "structure": {"cell": {"a": 15.038, "b": 7.795, "c": 10.573, "beta": 123.43}, "sites": [["Cs", "4i", 0.1638, 0, 0.7985], ["Rb", "4i", 0.3997, 0, 0.6213], ["Sn", "4i", 0.13, 0, 0.1966], ["Te", "4g", 0, 0.2658, 0], ["Te", "4i", 0.3208, 0, 0.2305], ["Se", "4i", 0.1265, 0, 0.4283]], "relaxed_in": "r²SCAN+rVV10", "before_relaxation": {"source": "a calculated one from the Open Quantum Materials Database", "space_group": "C2/m", "cell": {"a": 15.454, "b": 7.864, "c": 11.003, "beta": 124.92}, "sites": [["Cs", "4i", 0.1733, 0, 0.8043], ["Rb", "4i", 0.3992, 0, 0.6174], ["Sn", "4i", 0.1271, 0, 0.1959], ["Te", "4g", 0, 0.2697, 0], ["Te", "4i", 0.3175, 0, 0.2344], ["Se", "4i", 0.1222, 0, 0.4195]]}}, "values": {"formation_energy_eV_per_atom": -0.912, "energy_above_hull_meV_per_atom": 30, "cohesive_energy_eV_per_atom": 3.04, "band_gap_eV": 1.11, "gap_is_direct": false, "least_direct_gap_eV": 1.23, "density_g_per_cm3": 4.31, "volume_Å3_per_atom": 43.1, "magnetic_order": "none", "formation_energy_with_spin_orbit_eV_per_atom": -0.91, "band_gap_with_spin_orbit_eV": 1.02, "least_direct_gap_with_spin_orbit_eV": 1.16, "dimensions_of_bonding": 3, "is_polar": false, "nearest_neighbours_Å": {"Sn–Se": 2.48, "Sn–Te": 2.69, "Rb–Se": 3.44, "Cs–Se": 3.64}, "neighbours": {"Cs": "2 Se at 3.64 Å, 7 Te (3 at 3.81 to 3.93 and 4 at 4.55 to 4.64 Å) and 2 Sn at 4.45 and 4.51 Å", "Rb": "3 Se (1 at 3.44 and 2 at 3.92 Å) and 4 Te (1 at 3.59, 1 at 3.62 and 2 at 3.87 Å)", "Sn": "1 Se at 2.48 Å and 3 Te (1 at 2.69 and 2 at 2.82 Å) [SnSeTe₃ tetrahedron, angles 95 to 118°]", "Te1": "2 Sn at 2.82 Å (85° apart), 2 Rb at 3.87 Å and 4 Cs (2 at 4.55 and 2 at 4.64 Å)", "Te2": "1 Sn at 2.69 Å, 2 Rb at 3.59 and 3.62 Å and 3 Cs (1 at 3.81 and 2 at 3.93 Å)", "Se": "1 Sn at 2.48 Å, 3 Rb (1 at 3.44 and 2 at 3.92 Å) and 2 Cs at 3.64 Å"}, "shortest_distances_of_other_pairs_Å": {"Sn–Sn": 3.83}, "lowest_mixture_of_other_formulas": [{"formula": "Rb2SnTe3", "space_group": "Cmce", "share_of_atoms": 0.5, "formation_energy_eV_per_atom": -0.848, "structure_is_by_analogy": true}, {"formula": "Cs2SnTeSe2", "space_group": "C2/m", "share_of_atoms": 0.5, "formation_energy_eV_per_atom": -1.038, "structure_is_from": "OQMD"}], "energy_above_that_mixture_meV_per_atom": 30}, "notes_on_the_results": {"notes": ["Through its 3 Te and 1 Se, Sn shares an edge with 1 Sn. That count leaves out Cs and Rb.", "The formation energy is relative to bcc Cs, bcc Rb, grey Sn, trigonal Te and trigonal Se.", "No moments survive from a start with parallel spins.", "The band gap is indirect, from Γ to the zone-boundary point k = (1, 0, −0.5). The least direct gap lies at a point near k = (0.64, 0, −0.27). Here k is in the reciprocal axes of the conventional cell."], "on_the_method": {"known_error": "On compounds with a large volume per atom in our tests, it missed measured formation enthalpies by 0.06 eV per atom and volumes by 1.7% on average. Its competing phases and elements may have used any of our builds. Put on one zero, their energies agreed within 0.13 meV per atom in nine of ten, but about one magnetic run in fifty ended in another state."}}, "run_times": {"relaxation_and_ground_state": ["The learned potential PET-MAD, first guess at the structure, which DFT may not use (12 atoms): 8 s on 4 vCPUs (AMD EPYC).", "r²SCAN+rVV10 single point, 2 runs (12 atoms): 15 s (16 k-points) and 37 s (24 k-points, spin-polarised) on 4 vCPUs (Intel Xeon).", "r²SCAN+rVV10 relaxation, 2 runs (12 atoms): 13 s (96 k-points, 2 steps) and 17 s (24 k-points, 8 steps) on 16 vCPUs (Intel Xeon).", "r²SCAN+rVV10 single point with band energies, 2 runs (12 atoms, 24 k-points): 7 s (bands at 22 k-points) and 20 s (bands at 60 k-points) on 16 vCPUs.", "r²SCAN+rVV10 single point with band energies (12 atoms, 24 k-points, bands at 10 k-points): 18 s on 4 vCPUs (Intel Xeon).", "r²SCAN+rVV10+SOC single point with band energies (12 atoms, 16 k-points, bands at 10 k-points): 23 s on 16 vCPUs (Intel Xeon).", "Together these used 27 vCPU-minutes."]}}